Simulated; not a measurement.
{"formula": "PdO2", "space_group": "P4_2/mnm", "property": "surface energy and work function", "of": {"face": "(3 1 0)", "terminations": ["O, with half a plane of Pd at 0.55 Å, O at 0.88 Å, O at 1.10 Å, O at 1.43 Å and 2 Pd at 1.98 Å beneath it as cut", "O, with half a plane of Pd at 1.10 Å, O at 1.43 Å and O at 1.98 Å beneath it as cut"]}, "method": {"name": "r²SCAN on a slab", "program": "dft", "known_error": "In our r²SCAN tests on four faces of Fe and Ni, work functions were 0.25 to 1.0 eV too low, and Fe's mean surface energy matched measurement; other magnets' are untested."}, "notes": ["The slab was started in the crystal's magnetic order, and no other was tried at the face.", "The surface stress is rough: in our test on one face of a metal, it went from 0.8 to 1.9 N/m with the mesh and the thickness.", "The cut isn't flat, but goes round some atoms.", "The cut breaks 13.4 Pd–O (1.97 Å) bonds per nm², for the two new faces together.", "The slab's two sides differ, so its energy and stress are their means, and any pair of numbers is in the order of the terminations.", "The slab is bare and stoichiometric. A learned potential (PET-OMat) chose its cut and starting positions, from which r²SCAN relaxed it, with its middle held. A reconstruction may have been missed, and no other thickness was tried.", "The remaining notes are on the crystal's structure and ground state.", "A real form can lie above another if it is made at high pressure or temperature. DFT can also misrank two forms, as r²SCAN puts rutile above anatase, and hcp Co above bcc.", "Without a U, r²SCAN can turn an insulating oxide or halide with moments into a metal.", "r²SCAN can give a metal moments that are too large, or that the real one lacks, and can choose the wrong order."], "caution": "The crystal's structure or ground state is in some doubt; see the notes after the results.", "structure": {"cell": {"a": 4.52, "c": 3.14}, "sites": [["Pd", "2a", 0, 0, 0], ["O", "4f", 0.3082, 0.3082, 0]], "relaxed_in": "r²SCAN", "starting_structure": "a calculated one from the Materials Project", "slab": {"atoms": 48, "thickness_A": 11.4, "surface_cell": {"a": 3.14, "b": 14.29, "gamma": 90.0}}}, "values": {"mean_surface_energy_J_per_m2": 1.32, "work_function_eV": [7.04, 7.19], "mean_tensile_surface_stress_averaged_over_directions_N_per_m": 1.8, "outer_atoms_move_out_from_slab_middle_A": [{"O": 0.1}, {"O": -0.02}]}, "ground_state": {"method": "r²SCAN", "program": "dft", "energy_above_hull_meV_per_atom": 47, "magnetic_order": "ferromagnetic", "kind_of_order_is_decided_in_this_method": false}, "notes_on_the_results": {"notes": ["The remaining notes are on the crystal's structure and ground state.", "The crystal lies 47 meV per atom above another structure of this formula, one built by analogy with a form of PtO₂, in space group Pnnm.", "The magnetic order is undecided, since the lowest states are too close to rank with confidence."]}, "run_times": {"this_property": ["The learned potential PET-OMat, first guess at the structure, which DFT may not use (6 atoms): 10 s on 4 vCPUs (Intel Xeon).", "The learned potential PET-OMat, screening and relaxations of candidate slabs, 4 runs (at most 96 atoms): from 42 s (1 face) to 6.9 min (13 faces) on 16 vCPUs, summing to 11 min.", "r²SCAN relaxation in a fixed cell, 4 runs (spin-polarised, cell with vacuum): from 24 s (24 atoms, 64 k-points, 5 steps) to 3.3 min (48 atoms, 36 k-points, 6 steps) on 16 vCPUs (AMD EPYC), summing to 6.1 min.", "r²SCAN single point, 12 runs (spin-polarised): from 11 s (6 atoms, 3,024 k-points) to 3.3 min (48 atoms, 72 k-points, cell with vacuum) on 16 vCPUs (AMD EPYC), summing to 10 min.", "Together these used 7.2 vCPU-hours.", "These runs were for 4 cuts of its faces together."]}}